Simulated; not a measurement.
{"formula": "B6P", "space_group": "R-3m", "property": "relaxed structure and ground state", "method": {"name": "optB86b-vdW", "program": "VASP 6.6.1", "in_general": "The crystal is relaxed with density functional theory in VASP, a plane-wave PAW code, using optB86b-vdW, a nonlocal van der Waals functional, with spin. DFT starts from a learned potential's guess (PET-MAD or PET-OMat) where that lies near the starting structure, and from the starting structure too where the guess goes far. A few collinear magnetic orders are tried wherever a moment survives, and the relaxation keeps the starting symmetry unless such an order lowers it. All this is at 0 K, for perfectly ordered crystals, without zero-point energy, spin–orbit coupling or a Hubbard U. VASP gives the energies, forces and stresses, and our own optimiser moves the atoms and the cell, with the stress corrected for the finite cutoff."}, "values": {"volume_Å3_per_atom": 8.77, "density_g_per_cm3": 2.59, "formation_energy_eV_per_atom": -0.298, "band_gap_eV": 2.45, "least_direct_gap_eV": 2.51, "magnetic_order": "none"}, "structure": {"cell": {"a": 5.993, "c": 11.839}, "sites": [["B", "18h", 0.1046, 0.8954, 0.3823], ["B", "18h", 0.1555, 0.8445, 0.5285], ["P", "6c", 0, 0, 0.0951]], "relaxed_in": "optB86b-vdW", "starting_structure": "a calculated one from the Materials Project", "before_relaxation": {"space_group": "R-3m", "cell": {"a": 5.979, "c": 11.828}, "sites": [["B", "18h", 0.1046, 0.8954, 0.3826], ["B", "18h", 0.1556, 0.8444, 0.5285], ["P", "6c", 0, 0, 0.0947]]}}, "notes_on_the_results": {"notes": ["Relaxed B₆P: space group R-3m, 14 atoms in the primitive cell, 8.77 Å³ per atom, 2.59 g/cm³", "Neighbours: B1 has 6 B at 1.73 to 1.88 Å. B2 has 5 B (2 at 1.75, 2 at 1.77 and 1 at 1.81 Å) and 1 P at 1.91 Å. P has 3 B at 1.91 Å and 1 P at 2.25 Å.", "Formation energy: −0.298 eV per atom, from α-rhombohedral B (space group R-3m) and black P (space group Cmce; measured enthalpies usually start from red P or else from white P, which lies higher).", "Magnetism: no moments survive from a start with parallel spins.", "Band gap (optB86b-vdW): 2.45 eV, indirect, from the zone-boundary point k = (0, 0, 1.5) to the zone-boundary point k = (0.5, 0, 0.5). The least direct gap is 2.51 eV, at the zone-boundary point k = (0.5, 0, 0.5). Here k is in the reciprocal axes of the conventional cell."]}, "run_times": {"this_calculation": ["VASP, optB86b-vdW single point, 2 runs (14 atoms): 20 s (50 k-points, spin-polarised, light settings) and 34 s (175 k-points) on 16 vCPUs (AMD EPYC).", "The learned potential PET-OMat, finite-difference Hessian to precondition DFT's relaxation (14 atoms): 13 s on 4 vCPUs (AMD EPYC).", "VASP, optB86b-vdW relaxation (14 atoms, 50 k-points, 3 steps): 69 s on 16 vCPUs (AMD EPYC).", "VASP, optB86b-vdW single point with band energies, 2 runs (14 atoms, 80 k-points): 30 s (bands at 25 k-points) and 44 s (bands at 98 k-points) on 16 vCPUs (AMD EPYC).", "Together these used 53 vCPU-minutes."]}}